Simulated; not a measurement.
{"formula": "Ba2Zn2O2TeSe", "space_group": "P3m1", "property": "Seebeck coefficient against doping and temperature", "of": {"carriers": "holes"}, "method": {"name": "Boltzmann equation at a constant relaxation time, on HSE06's bands with spin–orbit coupling, as our own script fitted them to its levels and r²SCAN's", "program": "The DFT code and BoltzTraP2 26.3.1", "known_error": "In our only tests with gaps over 1 eV in r²SCAN, on three oxides and TiCoSb, whose gaps reach 2.2 eV, it fell short of all 14 measured coefficients, typically by a third. Our checks add no k-points between the lines that a note describes, so a value can occasionally be off by several times what they show, above all where many bands cross near an edge, as in a supercell."}, "notes": ["Each mass is that of one parabolic band with as many holes and the same conductivity or Seebeck coefficient.", "While one sign of carrier conducts, the coefficient depends on how the relaxation time changes with energy, and not on its length. The second set of values has scattering in proportion to the density of states, which in doped crystals missed measurements by more, nearly always falling short, and sometimes had the wrong sign.", "The highest power factor is sought among the dopings of 10¹⁷ to 10²¹ per cm³ that give the coefficient the carriers' own sign, and leave the Fermi level within 0.5 eV of the gap.", "Doping only moves the Fermi level in the static crystal's bands, which is crude at 10²¹ per cm³. Phonon drag and polarons are left out, and whether the crystal can be so doped or so heated isn't calculated.", "The remaining notes are on the crystal's structure and ground state.", "The gap of an oxide of Zn, Cd, In or tetravalent Sn in r²SCAN is often half the real one.", "With spin–orbit coupling a gap in r²SCAN is usually too narrow, so it needn't be nearer the real one than the gap without."], "caution": "Some of these results are doubtful; see the notes after them.", "structure": {"cell": {"a": 4.248, "c": 12.517}, "sites": [["Ba", "1a", 0, 0, 0], ["Ba", "1b", "1/3", "2/3", 0.4819], ["Zn", "1c", "2/3", "1/3", 0.2711], ["Zn", "1c", "2/3", "1/3", 0.7892], ["O", "1c", "2/3", "1/3", 0.4217], ["O", "1c", "2/3", "1/3", 0.9403], ["Te", "1a", 0, 0, 0.7044], ["Se", "1b", "1/3", "2/3", 0.2038]], "relaxed_in": "r²SCAN", "starting_structure": "a calculated one from the Open Quantum Materials Database"}, "values": {"net_doping_per_cm3": [1e+18, 1e+19, 1e+20, 1e+21], "seebeck_coefficient_microvolt_per_K": {"300 K": [421, 224, 51, null], "600 K": [483, 285, 98, null], "900 K": [523, 325, 136, null]}, "seebeck_coefficient_with_scattering_by_density_of_states_microvolt_per_K": {"300 K": [410, 212, 33, null], "600 K": [462, 264, 69, null], "900 K": [494, 296, 99, null]}, "seebeck_coefficient_by_axis_microvolt_per_K": {"a": {"300 K": [421, 224, 51, null], "600 K": [483, 285, 98, null], "900 K": [523, 325, 136, null]}, "c": {"300 K": [null, null, null, null], "600 K": [null, null, null, null], "900 K": [null, null, null, null]}}, "conductivity_over_relaxation_time_1e18_per_ohm_m_s": {"300 K": [0.078, 0.77, 6.1, null], "600 K": [0.067, 0.66, 5.5, null], "900 K": [0.058, 0.57, 4.9, null]}, "conductivity_over_relaxation_time_by_axis_1e18_per_ohm_m_s": {"a": {"300 K": [0.12, 1.2, 9.2, null], "600 K": [0.1, 0.99, 8.2, null], "900 K": [0.086, 0.85, 7.3, null]}, "c": {"300 K": [null, null, null, null], "600 K": [null, null, null, null], "900 K": [null, null, null, null]}}, "undoped_seebeck_coefficient_microvolt_per_K": {"900 K": -268}, "undoped_seebeck_coefficient_with_scattering_by_density_of_states_microvolt_per_K": {"900 K": -550}, "undoped_seebeck_coefficient_by_axis_microvolt_per_K": {"a": {"900 K": -250}, "c": {"900 K": -1011}}, "undoped_conductivity_over_relaxation_time_1e18_per_ohm_m_s": {"900 K": 0.00016}, "undoped_conductivity_over_relaxation_time_by_axis_1e18_per_ohm_m_s": {"a": {"900 K": 0.00024}, "c": {"900 K": 1.2e-05}}, "undoped_carriers_of_each_sign_per_cm3": {"900 K": 1000000000000000.0}, "fermi_level_below_the_valence_band_top_eV": {"300 K": [-0.08, -0.01, 0.12, null], "600 K": [-0.19, -0.07, 0.1, null], "900 K": [-0.33, -0.14, 0.08, null]}, "conductivity_mass_in_electron_masses": {"300 K": [0.36, 0.37, 0.46, null], "600 K": [0.42, 0.43, 0.51, null], "900 K": [0.49, 0.5, 0.58, null]}, "seebeck_mass_in_electron_masses": {"300 K": [0.57, 0.54, 0.37, null], "600 K": [0.46, 0.45, 0.38, null], "900 K": [0.42, 0.42, 0.38, null]}, "highest_power_factor_over_relaxation_time_1e10_W_per_m_K2_s": {"300 K": 4.1, "600 K": 7.1, "900 K": 9.6}, "doping_at_that_power_factor_per_cm3": {"300 K": 2e+19, "600 K": 4e+19, "900 K": 6e+19}, "seebeck_coefficient_at_that_power_factor_microvolt_per_K": {"300 K": 172, "600 K": 178, "900 K": 178}, "gap_of_these_bands_eV": 1.65}, "ground_state": {"method": "r²SCAN", "program": "dft", "energy_above_hull_meV_per_atom": 43, "magnetic_order": "none"}, "notes_on_the_results": {"notes": ["The bands are r²SCAN's, corrected by a fit to HSE06's own levels at 37 k-points. Near the edges the fit misses a point that is left out of it by about 1 meV, on average.", "The bands have a gap of 1.65 eV, against a gap of 1.22 eV in r²SCAN with spin–orbit coupling.", "The sums count the calculated bands' states within 1.2 eV of the band edges, with BoltzTraP2's limit on the Fermi function's argument (fd._FD_XMAX) set to 60. For the second set, our script finds the mean squared velocity at each energy in bins of 0.005 meV, on up to eight randomly shifted k-meshes.", "BoltzTraP2 interpolated the bands from 395 k-points that symmetry leaves distinct, and misses further points near the edges by about 1 meV. The crystal's lattice planes lie up to 12.5 Å apart, so each k-point near a band edge was put on a line of 16 across the zone, at right angles to those planes. As a check, the sums were repeated with lines of half as many, and with a Fourier series that is smoother from one line to the next, each time with other random shifts. That changes the given tables of Seebeck coefficients and conductivities by 5% or less, with a coefficient's size taken as at least 86 μV/K and at most 500. Any that it changes by over 5%, or doesn't give, is null, as is an axis's coefficient wherever its conductivity is. So is any mass or power factor that rests on one, or itself changes by over 10%, or whose best doping isn't settled. The values along an axis are null wherever it conducts under 2% as well as the best, since the fit's errors of a few meV can exceed the bands' own dispersion along it.", "The undoped values hang on the gap, and the coefficient above all on the assumption that electrons and holes have the same relaxation time. At 900 K they hold only for a perfect crystal, since a real one's defects can outnumber so few carriers. At 300 and 600 K so few carriers cross the gap that they aren't given.", "A Seebeck coefficient is also null where the Fermi level would lie over 0.5 eV beyond the gap, which wasn't calculated.", "The values without an axis are for grains of all orientations side by side. It can conduct under 5% as well along c as it does at best, so the coefficient there is of little use."]}, "run_times": {"this_property": ["r²SCAN+SOC single point with band energies, 3 runs (8 atoms, 54 k-points): from 9 s (bands at 27 k-points) to 24 s (bands at 38 k-points) on 16 vCPUs, summing to 56 s.", "r²SCAN+SOC single point with band energies, 3 runs (8 atoms, 54 k-points): from 27 s (bands at 5 k-points) to 90 s (bands at 7 k-points) on 4 vCPUs (Intel Xeon), summing to 2.6 min.", "Gaussian-process model of a hybrid's correction to the bands, 3 runs: 1 s each on 4 vCPUs (AMD EPYC), summing to 3 s.", "HSE06+SOC single point with band energies, 2 runs (8 atoms, 36 k-points, light settings): 2.1 min (bands at 12 k-points) and 3.6 min (bands at 18 k-points) on 16 vCPUs.", "r²SCAN+SOC single point with band energies, 2 runs (8 atoms, 54 k-points): 57 s (bands at 154 k-points) and 91 s (bands at 153 k-points) on 16 vCPUs (Intel Xeon).", "BoltzTraP2, band interpolation and Boltzmann transport, 3 runs (8 atoms, 6 bands): from 25 s (395 irreducible k-points) to 28 s (211 irreducible k-points) on 4 vCPUs (Intel Xeon), summing to 81 s.", "Together these used 2.7 vCPU-hours."]}}